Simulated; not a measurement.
{"formula": "YPdSn2", "space_group": "P4/nmm", "property": "optical response and colour of a metal", "method": {"name": "r²SCAN", "program": "dft", "known_error": "In our tests on 21 metals, its reflectance near 633 nm missed the measured one by 4 percentage points in the median, but by 19 to 28 in copper, TiN and AuAl₂, and in an earlier test by 38 in VN."}, "notes": ["The spectrum is that of independent particles, without local fields or spin–orbit coupling. The free electrons' damping isn't calculated, but taken as 0.1 eV. The transitions between bands are smeared by 0.1 eV, and their lifetimes, which would smooth peaks and dips, are left out.", "A reflectance is a flat surface's at normal incidence, and the colour is that of its mirror reflection in daylight. They and ε are means over polarisations. The film is free-standing and has that mean ε, and the sunlight is AM1.5G. The sphere is far smaller than the wavelength, and a value for a range is a mean over photon energy.", "The lowest plasmon is taken as the first energy at which ε₁ rises through zero with an ε₂ under 2, or under 5 if that zero is sharp. The strongest peak of energy loss can lie far higher. Over 8 eV ε₁ often grazes zero, so the plasmon can be many eV wide, and another zero could have counted. Its energy hasn't been tested against measurement."], "caution": "The crystal's structure or ground state is in some doubt; see the notes after the results.", "values": {"unscreened_plasma_energy_of_free_electrons_eV": 5.28, "least_unscreened_plasma_energy_over_polarisations_eV": 4.23, "polarisation_of_plasmon_and_onset": "across c", "lowest_plasmon_eV": 13.68, "interband_onset_eV": null, "reflectance_percent": {"450 nm": 46, "550 nm": 69, "633 nm": 75, "650 nm": 76}, "permittivity_at_633_nm": {"ε1": -15, "ε2": 12}, "interband_ε2": {"0.5 eV": 64, "0.75 eV": 61, "1 eV": 59, "1.25 eV": 43, "1.5 eV": 23, "2 eV": 11, "3 eV": 8.4, "5 eV": 6.1}, "plasmonic_quality_−ε1/ε2_at_633_nm": 1.2, "colour_CIELAB": {"L*": 86, "a*": -2, "b*": 19, "C*": 19}, "sunlight_absorbed_by_an_opaque_piece_percent": 29, "daylight_through_a_10_nm_film_percent": 37, "width_of_hyperbolic_range_eV": 0.0, "absorption_of_a_small_sphere_in_water_um2_per_um3": {"400 to 700 nm": 25, "700 to 1350 nm": 2.9}, "mean_interband_ε2_from_800_to_2500_nm": 51}, "structure": {"origin_choice": 2, "cell": {"a": 4.421, "c": 9.461}, "sites": [["Y", "2c", 0.25, 0.25, 0.2352], ["Pd", "2a", 0.75, 0.25, 0], ["Sn", "2b", 0.75, 0.25, 0.5], ["Sn", "2c", 0.25, 0.25, 0.8315]], "relaxed_in": "r²SCAN", "starting_structure": "a calculated one from the Alexandria database"}, "ground_state": {"method": "r²SCAN", "program": "dft", "energy_above_hull_meV_per_atom": 54, "magnetic_order": "none"}, "notes_on_the_results": {"notes": ["The free electrons' plasma energy is 5.28 eV (5.7 across c and 4.2 along c). The plasmon is given for light polarised across c, where the crystal conducts best. With the transitions between bands, the lowest plasmon lies at 13.68 eV, where that polarisation's ε₁ rises through zero and ε₂, with the free electrons' part, is 0.65. By axis, the lowest plasmons are: none under 8 eV across c and 2.79 eV along c.", "Up to 8 eV, the mean ε₂ of the transitions between bands has a local peak of 8.8 at 3.6 eV. For light polarised across c, the ε₂ of the transitions between bands is already over 1 at 0.3 eV, the lowest energy that is looked at, so no onset is given. A clear window, in which it stays under 1 just above the plasmon, is looked for only where the plasmon lies under 5 eV.", "At 633 nm, depending on the polarisation, it reflects 74% across c and 77% along c, a contrast of 2 points by the unrounded values.", "Between 0.5 and 5 eV, a small sphere of it in water absorbs with its most prominent peak at 2.62 eV, where its cross-section for each volume is 42 μm² per μm³ and ε is −2.9 + 4.2i for the polarisation that absorbs most. By 5 eV that cross-section has risen further, to 78. The sphere's plasmon needs ε₁ near −3.5 and a small ε₂.", "From 2.79 eV to 3.75 eV, ε₁ is negative for one polarisation and positive for another, and that is the widest of several such stretches. But to count as hyperbolic it has to be larger in size than ε₂ in both, and no such range is 0.05 eV wide. Within that stretch it comes nearest at 3.00 eV, where ε is −3.3 + 9.5i across c and 2.3 + 6.6i along c.", "The remaining notes are on the crystal's structure and ground state.", "The crystal lies 54 meV per atom above another structure of this formula, one from Alexandria in space group Pnma."]}, "run_times": {"this_property": ["r²SCAN single point with independent-particle optics (8 atoms, 300 k-points, 75-point k-mesh for the optics, 133 bands, k·p interpolation between the k-points): 2.0 min on 4 vCPUs (Intel Xeon)."]}}